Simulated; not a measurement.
{"formula": "Ba4MgZn3", "space_group": "P4/mmm", "property": "electric field gradients and quadrupole couplings", "method": {"name": "r²SCAN", "program": "dft", "known_error": "In our tests on 74 crystals, 83 quadrupole couplings of various elements lay typically 10% from the measured ones, and within 25% four times in five, though small ones can be far off."}, "notes": ["The gradients are for atoms at rest. Vzz is the tensor's principal value of largest size. A coupling is the size of eQVzz/h, for the isotope's tabulated quadrupole moment Q (Stone, IAEA, INDC(NDS)-0833, 2021). A site's number counts its element's sites in the structure's order."], "caution": "Some of these results are doubtful; see the notes after them.", "values": {"sites": {"Ba": {"Vzz_1e21_V_per_m2": -0.35, "asymmetry": 0.65, "isotope": "137Ba", "quadrupole_coupling_size_MHz": 1.97, "highest_NQR_line_MHz": 1.05}, "Mg": {"Vzz_1e21_V_per_m2": -0.14, "asymmetry": 0.0, "isotope": "25Mg", "quadrupole_coupling_size_MHz": 0.651, "highest_NQR_line_MHz": 0.195}, "Zn1": {"Vzz_1e21_V_per_m2": -0.35, "asymmetry": 0.0, "Vzz_axis": "along c", "isotope": "67Zn", "quadrupole_coupling_size_MHz": 1.04, "highest_NQR_line_MHz": 0.313}, "Zn2": {"Vzz_1e21_V_per_m2": 0.42, "asymmetry": 0.0, "Vzz_axis": "along c", "isotope": "67Zn", "quadrupole_coupling_size_MHz": 1.24, "highest_NQR_line_MHz": 0.372}, "Zn3": {"Vzz_1e21_V_per_m2": 0.41, "asymmetry": 0.0, "Vzz_axis": "along c", "isotope": "67Zn", "quadrupole_coupling_size_MHz": 1.22, "highest_NQR_line_MHz": 0.366}}}, "structure": {"cell": {"a": 5.87, "c": 8.32}, "sites": [["Ba", "4i", 0, 0.5, 0.2618], ["Mg", "1a", 0, 0, 0], ["Zn", "1b", 0, 0, 0.5], ["Zn", "1c", 0.5, 0.5, 0], ["Zn", "1d", 0.5, 0.5, 0.5]], "relaxed_in": "r²SCAN", "starting_structure": "a calculated one from the Alexandria database"}, "ground_state": {"method": "r²SCAN", "program": "dft", "energy_above_hull_meV_per_atom": 52, "magnetic_order": "none"}, "notes_on_the_results": {"notes": ["At Zn1, a coarser mesh of k-points changes the gradient by 10%.", "At Zn2, a coarser mesh of k-points changes the gradient by 12%.", "At Zn3, a coarser mesh of k-points changes the gradient by 16%.", "At Ba and Mg, a coarser mesh of k-points may change the gradient by up to a quarter, or by 0.04 × 10²¹ V/m² where it is small."]}, "run_times": {"this_property": ["r²SCAN single point with electric field gradients (8 atoms, 1,372 k-points): 12 s on 16 vCPUs (AMD EPYC).", "r²SCAN single point with electric field gradients (8 atoms, 640 k-points): 30 s on 4 vCPUs (AMD EPYC).", "Together these used 5.2 vCPU-minutes."]}}